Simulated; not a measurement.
{"step": "CH3NC(CH3)NCH* + O* → CH3NC(CH3)NC* + OH*", "face": "Ru(0001)", "about": "Part of a network of reactions for the thermal atomic layer deposition of Ru on itself. The slab was cut from the crystal at rev-vdW-DF2's lattice (a = 2.711, c = 4.276 Å), and is 6.4 Å thick, with its lowest 50% of atoms held. In rev-vdW-DF2's tests of this slab with Cl, CO and an adatom, a finer k-mesh than the energies' moved an energy of adsorption by up to 0.01 eV (0.5%), a wider cell (where the site was the same) by 0.01 eV (0.6%), and more held layers by 0.07 eV (3.3%), where the percentages are of those energies' mean size.", "method": "Plane-wave PAW DFT in our DFT code. rev-vdW-DF2 made the structures and vibrations, from starts that learned potentials proposed, and r²SCAN+rVV10, optB88-vdW and RPBE are single points on those structures. optB88-vdW is close kin to rev-vdW-DF2, so their agreement shows little, and RPBE has no dispersion, so it binds large fragments too weakly. A star marks what is adsorbed. Each fragment is alone in its cell on a clean face, where a film that grows is crowded and rough. Energies are electronic, with no zero-point energy unless they say so. The slab is Ru64, with its lowest 32 atoms held, in a cell of 1.02 nm² by 25 Å, with a dipole correction. Its k-mesh is 2×2 shifted for structures and 3×3 shifted for energies, which are extrapolated from a Gaussian smearing of 0.2 eV. Each energy had a search for lower electronic states. rev-vdW-DF2's also tested for a magnet, and the other methods have spin only where it found one. Wavenumbers are with the slab held still, so by the reduced mass the stretch of a bond to one of its atoms is too low, by up to about half where that atom is much the lighter. Reactants and products are each at their lowest found, and apart, from runs that aren't among those timed here. Atoms count as bonded within 1.22 times the sum of their covalent radii plus 0.1 Å, and hollows of different stacking aren't told apart.", "search": "The learned potential PET-MAD began 18 scans and 40 guesses with the bonds half made, and refined the lowest, which it also tried at 24 other places. Another learned potential climbed from 32 copies of the lowest tops. DFT tried 3 of the lowest paths, and a lower one may exist. Moves between sites and conformers are taken to be faster than the step. One calculator jumped between all these structures, which is the likely cause of any warning on its trajectory's energy.", "known_errors": ["Against 15 barriers of small molecules on Ru, Rh, Ir and NiAl, derived from measurements (three are those of functionals that match molecular beams, one of them RPBE), the mean absolute error was 0.41 eV (46% of the mean size) in rev-vdW-DF2, 0.50 (55%) in r²SCAN+rVV10, 0.35 (39%) in optB88-vdW and 0.16 (18%) in RPBE. On average rev-vdW-DF2 put the 7 from the gas 0.56 eV (77%) too low, the 5 splittings on the surface 0.29 eV (31%) too low and the 3 recombinations 0.28 eV (22%) too high. In rev-vdW-DF2, 29 differences between them of over 0.2 eV (0.87 on average) were 58% off, and 86% had the right sign. So rev-vdW-DF2 missed our pass mark (0.2 eV and 25%, with differences under 50% off and 85% right in sign). RPBE met it. Trends between faces are barely tested. No measured case had a halogen, a precursor or a large ligand, or was on Mo or a silicide.", "A random 162 steps were searched again on PET-MAD alone, about three times as hard and from another seed. In rev-vdW-DF2 its top was over 0.1 eV lower (about 14% of a typical barrier) in 24, and that much higher in 11. Only 10 of the lower ones were converged saddles that lead to the products, and those were at most 0.5 eV lower.", "As a test of the program alone, VASP made r²SCAN+rVV10 single points on the same structures for 1099 steps of smaller fragments without spin. Its barriers differed from our DFT code's by a mean 0.004 eV (0.6% of their mean size), and by at most 0.03."], "outcome": "The top is a saddle that was converged on DFT's forces, with a negative curvature along its mode. DFT relaxations from its two sides gave the structures before and after it. Those could stop at 0.05 eV/Å, so either may be a shelf and no true minimum.", "top_above_the_reactants_eV": {"rev-vdW-DF2": 1.76, "r²SCAN+rVV10": 1.84, "optB88-vdW": 1.81, "RPBE": 1.71, "range": "0.13 eV, 7% of their mean size (0.08 eV without RPBE)"}, "reaction_energy_eV": {"rev-vdW-DF2": 0.61, "r²SCAN+rVV10": 0.58, "optB88-vdW": 0.61, "RPBE": 0.43, "range": "0.18 eV, 32% of their mean size (0.03 eV without RPBE)", "signs": "agree"}, "rates": {"about": "By transition-state theory, at kT/h over the highest in free energy of the top and the two sides, with no tunnelling, diffusion or count of equivalent paths. Where two fragments meet, a constant is per site, and is to be multiplied by both coverages. The adsorbate's atoms vibrate harmonically on a rigid slab, with imaginary modes and those under 50 cm⁻¹ raised to that, which understates the entropy of what is loosely bound.", "°C": [200, 300, 400], "forward": {"rev-vdW-DF2_zero_point_change_to_the_top_eV": -0.18, "rev-vdW-DF2_prefactor_over_the_top_at_300_°C_per_s": "1.4e+13", "log10_rate_constant_per_s": {"rev-vdW-DF2": [-3.8, -0.8, 1.4], "r²SCAN+rVV10": [-4.6, -1.5, 0.8], "optB88-vdW": [-4.3, -1.2, 1.0], "RPBE": [-3.3, -0.3, 1.8], "range": [1.3, 1.2, 1.0], "range_without_RPBE": [0.8, 0.7, 0.6]}}, "backward": {"rev-vdW-DF2_zero_point_change_to_the_top_eV": -0.14, "rev-vdW-DF2_prefactor_over_the_top_at_300_°C_per_s": "2.0e+13", "log10_rate_constant_per_s": {"rev-vdW-DF2": [2.5, 4.5, 5.8], "r²SCAN+rVV10": [1.3, 3.5, 5.0], "optB88-vdW": [2.0, 4.0, 5.4], "RPBE": [1.1, 3.3, 4.8], "range": [1.4, 1.2, 1.0], "range_without_RPBE": [1.2, 1.0, 0.8]}}}, "in_rev-vdW-DF2": {"apart": {"CH3NC(CH3)NCH*": "C to 2 Ru; N to 2 Ru; N to 1 Ru", "O*": "O to 3 Ru", "CH3NC(CH3)NC*": "C to 3 Ru; N to 1 Ru", "OH*": "O to 3 Ru"}, "along_the_path": {"before": {"eV_against_the_top_on_the_structures_mesh": -1.34, "parting_C1–H2_Å": 1.1, "forming_H2–O14_Å": 2.55, "bonded": "C to 2 Ru; N to 2 Ru; N to 1 Ru; O to 3 Ru"}, "top": {"eV_against_the_top_on_the_structures_mesh": 0.0, "parting_C1–H2_Å": 1.44, "forming_H2–O14_Å": 1.27, "bonded": "C to 3 Ru; N to 1 Ru (×2); O to 3 Ru"}, "after": {"eV_against_the_top_on_the_structures_mesh": -0.97, "parting_C1–H2_Å": 4.33, "forming_H2–O14_Å": 0.97, "bonded": "C to 3 Ru; N to 1 Ru (×2); O to 3 Ru"}}, "at_the_top": {"bonds_to_the_slab_Å": {"C1–Ru(s)": [2.02, 2.18, 2.22], "N3–Ru(s)": [2.1], "N9–Ru(s)": [2.15], "O14–Ru(s)": [2.04, 2.16, 2.22]}, "own_bonds_Å": {"C1–N3": 1.36, "N3–C4": 1.39, "C4–C5": 1.5, "C4–N9": 1.3, "N9–C10": 1.47}, "bader_charge_e": -1.28, "bader_charges_e": {"C1": -0.06, "N3": -1.09, "C4": 1.01, "C5": 0.02, "N9": -1.11, "C10": 0.31, "O14": -0.94}, "work_function_eV": {"clean": 5.3, "with_it": 4.14}, "d_band_centre_of_the_bonded_atoms_when_clean_eV": -1.46, "largest_move_of_a_slab_atom_Å": 0.12, "wavenumbers_cm-1": "1577i 41 60 91 117 129 209 222 248 257 277 319 363 408 449 482 541 575 616 802 893 964 1002 1049 1077 1106 1187 1254 1295 1347 1378 1407 1416 1433 1438 1546 2914 2944 2975 3003 3011 3050", "structure_Å": "C1 0.00 0.00 1.43; H2 -0.66 -1.22 1.80; N3 -0.29 1.18 2.04; C4 -1.46 1.33 2.78; C5 -1.33 1.02 4.24; H6 -1.22 1.95 4.83; H7 -0.43 0.42 4.40; H8 -2.21 0.49 4.62; N9 -2.55 1.72 2.20; C10 -3.72 2.01 3.03; H11 -4.35 1.11 3.14; H12 -3.44 2.38 4.03; H13 -4.34 2.78 2.53; O14 -1.27 -2.29 1.48; Ru(s) 1.36 -0.67 0.09; Ru(s) -0.09 1.71 0.02; Ru(s) -1.49 -0.71 0.01; Ru(s) -2.78 1.69 0.06; Ru(s) -2.79 -3.03 0.05; Ru(s) -0.04 -3.08 0.05"}}, "run_times": ["a search for a fragment's poses with the learned potential PET-MAD (77 atoms): 236 s on 16 vCPUs (AMD EPYC).", "a search for a step's saddles with the learned potential PET-MAD (78 atoms): 1,122 s on 16 vCPUs (AMD EPYC).", "rev-vdW-DF2 search for a saddle and its ends in our DFT code, with the learned potential PET-MAD choosing the steps, 2 runs (78 atoms): 470 to 564 s each on 16 vCPUs (AMD EPYC).", "rev-vdW-DF2 relaxation of a slab in our DFT code (64 atoms): 29 s on 16 vCPUs (AMD EPYC).", "rev-vdW-DF2 single point on a slab in our DFT code, with a search for lower electronic states, 3 runs (64 to 78 atoms): 18 to 319 s each on 16 vCPUs (AMD EPYC).", "r²SCAN+rVV10 single point on a slab in our DFT code, with a search for lower electronic states, 2 runs (64 to 78 atoms): 115 to 116 s each on 16 vCPUs (AMD EPYC).", "optB88-vdW single point on a slab in our DFT code, with a search for lower electronic states, 2 runs (64 to 78 atoms): 35 to 47 s each on 16 vCPUs (AMD EPYC).", "RPBE single point on a slab in our DFT code, with a search for lower electronic states, 2 runs (64 to 78 atoms): 31 to 47 s each on 16 vCPUs (AMD EPYC).", "searches for saddles and their ends with a learned potential, and not DFT (78 atoms): 19 s on one shared H100.", "rev-vdW-DF2 force constants of an adsorbate by finite differences in our DFT code, 3 runs (78 atoms): 324 to 541 s each on 16 vCPUs (AMD EPYC)."]}